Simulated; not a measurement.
{"fragment": "SiH2CH3", "formula": "SiCH5", "covered_by": "CH2CHCH2*, 4 in the cell, or 2.5 a nm²", "face": "IrSi(011)", "about": "Part of a network of reactions for the thermal atomic layer deposition of IrSi on itself. The slab was cut from the crystal at rev-vdW-DF2's lattice (a = 5.556, b = 3.295, c = 6.265 Å), and is 7.4 Å thick, with its lowest 50% of atoms held and Si outermost. In rev-vdW-DF2 it had the lowest surface energy, by only 1 to 3%, of 38 endings of 9 low-index faces that aren't polar, each in its smallest cell, at chemical potentials midway between those of the film's equilibria with its two neighbouring solids. In rev-vdW-DF2's tests of this slab with Cl, CO and an adatom, a finer k-mesh than the energies' moved an energy of adsorption by up to 0.03 eV (1.6%), and more held layers by 0.07 eV (4.1%), where the percentages are of those energies' mean size.", "method": "Plane-wave PAW DFT in our DFT code. rev-vdW-DF2 made the structures and vibrations, from starts that learned potentials proposed, and r²SCAN+rVV10, optB88-vdW and RPBE are single points on those structures. optB88-vdW is close kin to rev-vdW-DF2, so their agreement shows little. RPBE has no dispersion, so it binds large fragments too weakly, to the slab and to each other. A star marks what is adsorbed. Energies are electronic, with no zero-point energy unless they say so. PET-MAD ran with D3 dispersion. The slab is Ir48Si48, with its lowest 48 atoms held, in a cell of 1.57 nm² by 25 Å, with a dipole correction. Its k-mesh is 2×2 shifted for structures and 2×2 shifted for energies, which are extrapolated from a Gaussian smearing of 0.2 eV. Each energy had a search for lower electronic states. rev-vdW-DF2's also tested for a magnet, and the other methods have spin only where it found one. In a bond or a structure the slab's atoms are marked (s) and the layer's (l), and z is from the slab's highest atom under the layer alone. Atoms count as bonded within 1.22 times the sum of their covalent radii plus 0.1 Å, and hollows of different stacking aren't told apart. Wavenumbers are with the slab held still, so by the reduced mass the stretch of a bond to one of its atoms is too low, by up to about half where that atom is much the lighter. The layer is held still too, so the stretch of a heavy atom's bond to one of its light atoms can be several times too low. The layer's copies are spectators, and whatever the equation names is added to them. Every structure has that same count, which stay whole on the slab but are arranged anew, and its energy is taken against the layer alone, as its own search arranged it, which needn't be the lowest way. What is added can squeeze the spectators into the rest of a small cell, which can cost more than on a wide face at this coverage. Only a metal atom that is added, bare or in a complex, may bond to spectators, and not if one of its ligands is their like. Any other bond to one counts as another species, and so as another step. Whether such a layer would form, or last at a process's temperature, isn't tested here.", "the_layer_alone_in_rev-vdW-DF2": {"copies_by_their_bonds": {"C to 1 Ir; C to 1 Si (×2)": 4}}, "known_errors": ["Against 9 binding energies of H, O and small molecules on Ru, Rh and Ir, derived from measurements, the mean absolute error was 0.33 eV (29% of the mean size) in rev-vdW-DF2, 0.49 (43%) in r²SCAN+rVV10, 0.33 (29%) in optB88-vdW and 0.29 (25%) in RPBE. In rev-vdW-DF2, all of them were too strong. RPBE's error is mostly that of NH₃ and two alkanes, which it binds too weakly or not at all. In rev-vdW-DF2, 7 differences between them of over 0.2 eV (0.61 on average) were 25% off, and 100% had the right sign. So rev-vdW-DF2 missed our pass mark (0.2 eV and 25%, with differences under 50% off and 85% right in sign). Trends between faces are barely tested. No measured case had a halogen, a precursor or a large ligand, or was on Mo or a compound.", "That check is of clean faces. Among spectators only two values were checked, water's binding among O on Ru and CO's barrier to burning among O on Rh (with 0.44 of a layer, against the measured 0.5), and the mean absolute error was 0.18 eV (20% of the mean size) in rev-vdW-DF2, 0.33 (37%) in r²SCAN+rVV10, 0.18 (21%) in optB88-vdW and 0.27 (30%) in RPBE. These are too few for a pass.", "A lower arrangement may exist. A fragment that is no step's reactant has seldom had such a start.", "Of 161 random states and tops on covered faces, a search twice as long from another seed found one lower by over 0.1 eV for 29 (18%), by 1.12 eV at most, and only a higher one for 25. It found one for 1 of the 2 that had none.", "In 14 random cases with no spin in the narrower cells, VASP's r²SCAN+rVV10 gave the saddles' heights over their two ends within 0.008 eV of this program's on average (1.0% of their mean size), and 0.04 eV at worst."], "search": "The learned potential PET-MAD relaxed 64 starts, and then 32 changes to the lowest. Some were set aside, as it bonded to a spectator (5 starts); it broke up (1 start); a spectator broke up (1 start). Another learned potential relaxed the lowest again. DFT relaxed 4 of the proposed structures.", "reaction": "CH4(g) + SiH4(g) → SiH2CH3* + 1.5 H2(g)", "its_energy_eV": {"covered": {"rev-vdW-DF2": -1.43, "r²SCAN+rVV10": -1.62, "optB88-vdW": -1.33, "RPBE": -0.22, "range": "1.40 eV, 122% of their mean size (0.29 eV without RPBE)", "signs": "agree"}, "clean": {"rev-vdW-DF2": -1.34, "r²SCAN+rVV10": -1.58, "optB88-vdW": -1.2, "RPBE": -0.58}}, "rise_from_the_clean_face_eV": {"rev-vdW-DF2": -0.09, "r²SCAN+rVV10": -0.03, "optB88-vdW": -0.13, "RPBE": 0.35, "range": "0.48 eV, 320% of their mean size (0.10 eV without RPBE)", "signs": "differ, but only by RPBE's"}, "in_rev-vdW-DF2": {"bonded": "Si to 2 Ir; H to 1 Ir", "bonded_on_the_clean_face": "Si to 2 Ir; H to 1 Ir", "bonds_to_the_slab_Å": {"Si5–Ir(s)": [2.35, 2.48], "H6–Ir(s)": [1.7]}, "own_bonds_Å": {"C1–H2": 1.1, "C1–H3": 1.1, "C1–H4": 1.1, "C1–Si5": 1.88, "Si5–H6": 1.78, "Si5–H7": 1.5}, "bader_charge_e": 0.54, "bader_charges_e": {"C1": -0.72, "H2": 0.01, "H3": 0.03, "H4": 0.01, "Si5": 2.19, "H6": -0.33, "H7": -0.66}, "work_function_eV": {"the_layer_alone": 4.29, "with_it": 4.22}, "wavenumbers_cm-1": "73 150 196 223 255 318 445 615 662 698 739 889 947 1226 1393 1400 1734 2085 2929 3010 3011", "to_the_nearest_spectators_Å": ["H4–H(l) 2.10", "H2–H(l) 2.16", "Si5–C(l) 3.73"], "structure_Å": "C1 0.00 0.00 2.38; H2 0.52 -0.58 3.16; H3 0.72 0.66 1.88; H4 -0.75 0.63 2.89; Si5 -0.90 -1.14 1.19; H6 0.04 -2.64 1.03; H7 -1.82 -1.95 2.05; Ir(s) -1.72 -0.38 -0.88; Ir(s) 0.36 -2.29 -0.61; H(l) -1.99 2.29 2.53; H(l) 2.19 -1.79 2.54; C(l) -4.58 -1.40 1.68"}, "run_times": ["a search for a fragment's layers with the learned potential PET-MAD (208 atoms): 10,047 s on 16 vCPUs (AMD EPYC).", "anneals by molecular dynamics, and relaxations with a learned potential, and not DFT (128 atoms): 137 s on one shared H100.", "relaxations with a learned potential, and not DFT, 2 runs (128 to 135 atoms): 1 to 2 s each on one shared H100.", "rev-vdW-DF2 relaxation of a slab in our DFT code, 9 runs (128 to 135 atoms): 103 to 398 s each on 16 vCPUs (AMD EPYC, Intel Xeon).", "rev-vdW-DF2 single point on a slab in our DFT code, with a search for lower electronic states, 3 runs (128 to 135 atoms): 147 to 1,105 s each on 16 vCPUs (AMD EPYC, Intel Xeon).", "a search for a fragment's poses with the learned potential PET-MAD (103 atoms): 279 s on 16 vCPUs (Intel Xeon).", "a search for a fragment's poses among spectators with the learned potential PET-MAD (135 atoms): 616 s on 16 vCPUs (Intel Xeon).", "r²SCAN+rVV10 single point on a slab in our DFT code, with a search for lower electronic states, 2 runs (128 to 135 atoms): 155 to 257 s each on 16 vCPUs (AMD EPYC).", "optB88-vdW single point on a slab in our DFT code, with a search for lower electronic states, 2 runs (128 to 135 atoms): 58 to 142 s each on 16 vCPUs (AMD EPYC, Intel Xeon).", "RPBE single point on a slab in our DFT code, with a search for lower electronic states, 2 runs (128 to 135 atoms): 28 to 38 s each on 16 vCPUs (AMD EPYC).", "rev-vdW-DF2 force constants of an adsorbate by finite differences in our DFT code, 2 runs (135 atoms): 549 to 666 s each on 16 vCPUs (AMD EPYC, Intel Xeon)."]}